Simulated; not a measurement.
{"formula": "Ca2Ni3CuSb4", "space_group": "P-4m2", "property": "electric field gradients and quadrupole couplings", "method": {"name": "r²SCAN", "program": "our DFT code", "known_error": "In our tests on 74 crystals, 83 quadrupole couplings of various elements lay typically 10% from the measured ones, and within 25% four times in five, though small ones can be far off."}, "notes": ["The gradients are for atoms at rest. Vzz is the tensor's principal value of largest size. A coupling is the size of eQVzz/h, for the isotope's tabulated quadrupole moment Q (Stone, IAEA, INDC(NDS)-0833, 2021). A site's number counts its element's sites in the structure's order.", "Spin–orbit coupling is left out, which can move the gradients at and beside Sb. In our tests it moved some heavy elements' by next to nothing, and Bi's in Bi₂Se₃ by over half."], "caution": "Some of these results are doubtful; see the notes after them.", "values": {"sites": {"Ca": {"Vzz_1e21_V_per_m2": 0.78, "asymmetry": 0.42, "isotope": "43Ca", "quadrupole_coupling_size_MHz": 0.766, "highest_NQR_line_MHz": 0.161}, "Ni1": {"Vzz_1e21_V_per_m2": -0.47, "asymmetry": 0.0, "isotope": "61Ni", "quadrupole_coupling_size_MHz": 1.84, "highest_NQR_line_MHz": 0.918}, "Ni2": {"Vzz_1e21_V_per_m2": -2.14, "asymmetry": 0.13, "isotope": "61Ni", "quadrupole_coupling_size_MHz": 8.38, "highest_NQR_line_MHz": 4.2}, "Cu": {"Vzz_1e21_V_per_m2": -0.34, "asymmetry": 0.0, "Vzz_axis": "along c", "isotope": "63Cu", "quadrupole_coupling_size_MHz": 1.78, "highest_NQR_line_MHz": 0.891}, "Sb1": {"Vzz_1e21_V_per_m2": -19.2, "asymmetry": 0.0, "isotope": "121Sb", "quadrupole_coupling_size_MHz": 252, "highest_NQR_line_MHz": 75.7}, "Sb2": {"Vzz_1e21_V_per_m2": -19.2, "asymmetry": 0.0, "isotope": "121Sb", "quadrupole_coupling_size_MHz": 253, "highest_NQR_line_MHz": 75.8}, "Sb3": {"Vzz_1e21_V_per_m2": 2.79, "asymmetry": 0.64, "isotope": "121Sb", "quadrupole_coupling_size_MHz": 36.6, "highest_NQR_line_MHz": 10.3}}}, "structure": {"cell": {"a": 4.411, "c": 10.308}, "sites": [["Ca", "2g", 0, 0.5, 0.2404], ["Ni", "1a", 0, 0, 0], ["Ni", "2g", 0, 0.5, 0.6243], ["Cu", "1b", 0.5, 0.5, 0], ["Sb", "1c", 0.5, 0.5, 0.5], ["Sb", "1d", 0, 0, 0.5], ["Sb", "2g", 0, 0.5, 0.8661]], "relaxed_in": "r²SCAN", "starting_structure": "a calculated one from the Alexandria database"}, "ground_state": {"method": "r²SCAN", "program": "our DFT code", "energy_above_hull_meV_per_atom": 45, "magnetic_order": "none"}, "notes_on_the_results": {"notes": ["By Löwdin's projections, Cu's d orbitals hold 9.76 electrons, and dxy + dx²−y² − (dxz + dyz)/2 − dz² is +0.01, with z along the axis of Vzz. These counts move charge from anions to cations, so they compare only between sites with like neighbours, and to about 0.03 electron. A positive imbalance makes Vzz more positive, but uneven p orbitals, which aren't counted, often outweigh it.", "The gradient at Ni1 and Ni2 is less sure than the known error says. In our repeats of gradients over 0.3 × 10²¹ V/m² that passed our other checks, our DFT code's and VASP's sizes differed by over a quarter at 17 of 48 sites of Ni and 12 of 44 of Ir, against 4% of all others.", "At Ca, Ni1, Ni2, Sb1, Sb2 and Sb3, a coarser mesh of k-points may change the gradient by up to a quarter, or by 0.04 × 10²¹ V/m² where it is small."]}, "run_times": {"this_property": ["Our DFT code, r²SCAN single point with electric field gradients, 2 runs (10 atoms): 27 s (968 k-points) and 45 s (1,960 k-points) on 16 vCPUs (AMD EPYC).", "Our DFT code, r²SCAN single point (10 atoms, 432 k-points): 65 s on 4 vCPUs (AMD EPYC).", "Together these used 24 vCPU-minutes."]}}